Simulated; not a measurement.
{"formula": "SrAu3Si2", "space_group": "C2/m", "property": "optical response and colour of a metal", "method": {"name": "r²SCAN", "program": "dft", "known_error": "In our tests on 21 metals, its reflectance near 633 nm missed the measured one by 4 percentage points in the median, but by 19 to 28 in copper, TiN and AuAl₂, and in an earlier test by 38 in VN."}, "notes": ["The spectrum is that of independent particles, without local fields or spin–orbit coupling. The free electrons' damping isn't calculated, but taken as 0.1 eV. The transitions between bands are smeared by 0.1 eV, and their lifetimes, which would smooth peaks and dips, are left out.", "A reflectance is a flat surface's at normal incidence, and the colour is that of its mirror reflection in daylight. They and ε are means over polarisations. The film is free-standing and has that mean ε, and the sunlight is AM1.5G. The sphere is far smaller than the wavelength, and a value for a range is a mean over photon energy.", "r²SCAN puts the filled d bands of Au too high, so any transitions from them begin too low, in a true metal by some tenths of an eV.", "The lowest plasmon is taken as the first energy at which ε₁ rises through zero with an ε₂ under 2, or under 5 if that zero is sharp. The strongest peak of energy loss can lie far higher. Over 8 eV ε₁ often grazes zero, so the plasmon can be many eV wide, and another zero could have counted. Its energy hasn't been tested against measurement."], "values": {"unscreened_plasma_energy_of_free_electrons_eV": 4.22, "least_unscreened_plasma_energy_over_polarisations_eV": 2.88, "polarisation_of_plasmon_and_onset": "in the direction in which the crystal conducts best", "lowest_plasmon_eV": 13.69, "interband_onset_eV": null, "reflectance_percent": {"450 nm": 50, "550 nm": 52, "633 nm": 57, "650 nm": 58}, "permittivity_at_633_nm": {"ε1": -5.5, "ε2": 15}, "interband_ε2": {"0.5 eV": 84, "0.75 eV": 44, "1 eV": 26, "1.25 eV": 23, "1.5 eV": 19, "2 eV": 14, "3 eV": 9.4, "5 eV": 7.1}, "plasmonic_quality_−ε1/ε2_at_633_nm": 0.36, "colour_CIELAB": {"L*": 78, "a*": 3, "b*": 3, "C*": 4}, "sunlight_absorbed_by_an_opaque_piece_percent": 40, "daylight_through_a_10_nm_film_percent": 33, "width_of_hyperbolic_range_eV": 0.0, "absorption_of_a_small_sphere_in_water_um2_per_um3": {"400 to 700 nm": 21, "700 to 1350 nm": 5.9}, "mean_interband_ε2_from_800_to_2500_nm": 34}, "structure": {"cell": {"a": 16.042, "b": 4.295, "c": 7.659, "beta": 113.45}, "sites": [["Sr", "4i", 0.1562, 0, 0.0733], ["Au", "4i", 0.0361, 0, 0.3453], ["Au", "4i", 0.3188, 0, 0.6036], ["Au", "4i", 0.3851, 0, 0.2782], ["Si", "4i", 0.1778, 0, 0.6506], ["Si", "4i", 0.4864, 0, 0.8358]], "relaxed_in": "r²SCAN", "starting_structure": "a calculated one from the Alexandria database"}, "ground_state": {"method": "r²SCAN", "program": "dft", "energy_above_hull_meV_per_atom": 78, "magnetic_order": "none"}, "notes_on_the_results": {"notes": ["The free electrons' plasma energy is 4.22 eV (5.3 along b, 4.1 at 8° from a and 2.9 nearly perpendicular to the ab plane). The plasmon is given for light polarised in the direction in which the crystal conducts best. That polarisation's ε₁ first rises through zero at 3.61 eV, but with an ε₂ of 6.7 that is too damped to count as a plasmon. The lowest zero that is sharp, or has little loss, is the plasmon at 13.69 eV.", "For light polarised in the direction in which the crystal conducts best, the ε₂ of the transitions between bands is already over 1 at 0.3 eV, the lowest energy that is looked at, so no onset is given. A clear window, in which it stays under 1 just above the plasmon, is looked for only where the plasmon lies under 5 eV.", "At 633 nm, by axis, ε is −11 + 15i along b, −7.0 + 18i at 24° from a and 1.4 + 13i at 48° from c. Depending on the polarisation, the reflectance runs from 45 to 67%, a contrast of 22 points.", "The absorption of a small sphere of it in water has no strong, clear peak between 0.5 and 5 eV, but rises to 68 μm² per μm³ by 5 eV. The sphere's plasmon needs ε₁ near −3.5 and a small ε₂.", "From 1.14 eV to 3.45 eV, ε₁ is negative for one polarisation and positive for another, and that is the widest of several such stretches. But to count as hyperbolic it has to be larger in size than ε₂ in both, and no such range is 0.05 eV wide. Within that stretch it comes nearest at 2.28 eV, where ε is −7.4 + 10i along b and 4.5 + 12i at 48° from c."]}, "run_times": {"this_property": ["r²SCAN single point with independent-particle optics (12 atoms, 288 k-points, 157 bands, k·p interpolation between the k-points): 56 s on 16 vCPUs (Intel Xeon)."]}}